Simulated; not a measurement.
{"guest": "Pt", "face": "Rh(111)", "about": "Pt in place of Rh, from the face inwards. That bears on whether it gathers at the face of a growing film of Rh, or is buried in it. The face was cut from the crystal with a = 3.81 Å. In r²SCAN+rVV10 a thinner clean slab has a lower magnetic state, which isn't used.", "method": "Plane-wave PAW DFT in VASP 6.6.1, with its usual datasets at 450 eV. rev-vdW-DF2 made the structures, from the proposals of the learned potential PET-MAD. RPBE, BEEF-vdW and r²SCAN+rVV10 are single points on those, with all lengths scaled to each one's own lattice. The face is an ideal one, in a small cell with no other defect, and energies are electronic unless they say otherwise. The slab is Rh54, 10.9 Å thick with its lowest 18 atoms held, in a cell of 0.56 nm² by 24.5 Å. Its k-mesh is 3×3 for structures and 4×4 shifted for energies, which are extrapolated from a Gaussian smearing of 0.2 eV, and have a dipole correction. The slab's runs have no spin, and each state was tested for a magnet from one start in rev-vdW-DF2. Against rev-vdW-DF2's, lengths are +1.2% in RPBE, +1.2% in BEEF-vdW, -0.3% in r²SCAN+rVV10. The guest is counted from solid Pt, and the atom that it replaces from solid Rh.", "search": "One Rh atom was replaced in each of 3 of its planes. At each site, PET-MAD relaxed 32 starts up to 1.5 Å off the site, and DFT the lowest one or two that stayed within 2.4 Å of it and left the other atoms on theirs. Any structure in which whole planes of the film had slid was set aside, even if lower, since these values are for the unfaulted film. The guest may be lower between the atoms, on top of the face, or where a neighbour has filled the site, none of which is sought here, and nor is any barrier.", "known_errors": ["Our check against measurements, mostly quoted ones, had only lone atoms in pure metals, with no halogen and only two on a lattice site. It added the interstitials' zero-point energies. For the deepest H's energy against the enthalpy of solution in the bulk, in 14 cases (H), rev-vdW-DF2 was off by a mean 0.11 eV (24% of their mean size), and by 21% in the changes between them, which met our mark. The first figure is 42% in RPBE, 52% in BEEF-vdW and 23% in r²SCAN+rVV10. For the face's state against the deepest, beside the enthalpy of segregation, in 15 cases (C, S, Si and H), rev-vdW-DF2 was off by a mean 0.29 eV (23% of their mean size), and by 56% in the changes between them, which missed our mark. The first figure is 25% in RPBE, 25% in BEEF-vdW and 30% in r²SCAN+rVV10. Those on a lattice site were off by 0.70 eV (50%) and 0.75 eV (79%), against measurements that we had marked beforehand as weak.", "In random samples, the differences between a case's states and tops moved by a mean 0.01 eV (1% of their mean size) and at most 0.10 eV, in 174 cases, with two more k-points each way in rev-vdW-DF2. Lone atoms' formation energies then moved by a mean 0.01 eV (1% of their mean size) and at most 0.14 eV, in 171 cases. The Bader charges' grid wasn't tested.", "Our DFT code, a second code with its own datasets, differed on the energies between states and tops by a mean 0.02 eV (1% of their mean size) and at most 0.14 eV, in 122 cases, and in r²SCAN+rVV10 by a mean 0.02 eV (1% of their mean size) and at most 0.15 eV, in 122 cases. It didn't repeat the formation energies.", "On lattice sites, a larger slab moved those differences in rev-vdW-DF2 by a mean 0.11 eV (13% of their mean size) and at most 0.53 eV, in 18 cases, and the formation energies by a mean 0.09 eV (5% of their mean size) and at most 0.59 eV, in 20 cases.", "Between the atoms, a larger slab moved those differences in rev-vdW-DF2 by a mean 0.08 eV (4% of their mean size) and at most 0.37 eV, in 9 cases, and the formation energies by a mean 0.05 eV (4% of their mean size) and at most 0.20 eV, in 9 cases.", "With three times the starts, on the same potential, 1 of 119 states and 1 of 15 tops were new or over 0.05 eV lower."], "sites": [{"site_under_the_outermost_atoms_Å": 0.0, "the_guest_lies": "in the site", "formation_energy_eV": {"rev-vdW-DF2": -0.41, "RPBE": -0.42, "BEEF-vdW": -0.38, "r²SCAN+rVV10": -0.46, "range": "0.08 eV, 19% of their mean size", "signs": "agree"}, "energy_over_that_at_4.3_Å_eV": {"rev-vdW-DF2": -0.34, "RPBE": -0.35, "BEEF-vdW": -0.33, "r²SCAN+rVV10": -0.38, "range": "0.05 eV, 14% of their mean size", "signs": "agree"}, "in_rev-vdW-DF2": {"move_off_the_site_Å": 0.07, "height_over_the_clean_face's_outermost_atoms_Å": 0.07, "nearest_neighbours_Å": {"Rh": [2.71, 2.71, 2.71, 2.71, 2.71, 2.71, 2.73, 2.73, 2.73]}, "bader_charge_e": -0.32, "largest_move_of_a_film_atom_Å": 0.02, "it_and_its_neighbours_Å": "Pt 0.00 0.00 0.07; Rh 2.71 0.00 0.00; Rh 1.36 -2.35 0.00; Rh 1.35 2.35 0.00; Rh -1.35 2.35 0.00; Rh -1.36 -2.35 0.00; Rh -2.71 0.00 0.00; Rh 0.00 -1.56 -2.17; Rh -1.35 0.78 -2.17; Rh 1.35 0.78 -2.17"}}, {"site_under_the_outermost_atoms_Å": 2.2, "the_guest_lies": "in the site", "formation_energy_eV": {"rev-vdW-DF2": 0.01, "RPBE": 0.0, "BEEF-vdW": 0.02, "r²SCAN+rVV10": 0.0, "range": "0.02 eV, of values near zero", "signs": "too near zero to tell"}, "energy_over_that_at_4.3_Å_eV": {"rev-vdW-DF2": 0.07, "RPBE": 0.07, "BEEF-vdW": 0.06, "r²SCAN+rVV10": 0.08, "range": "0.02 eV, of values near zero", "signs": "agree"}, "in_rev-vdW-DF2": {"move_off_the_site_Å": 0.0, "height_over_the_clean_face's_outermost_atoms_Å": -2.15, "nearest_neighbours_Å": {"Rh": [2.69, 2.69, 2.69, 2.7, 2.7, 2.7, 2.71, 2.71, 2.71, 2.71, 2.71, 2.71]}, "bader_charge_e": -0.22, "largest_move_of_a_film_atom_Å": 0.03, "it_and_its_neighbours_Å": "Pt 0.00 0.00 -2.15; Rh 0.00 1.57 0.03; Rh 1.36 -0.78 0.03; Rh -1.36 -0.78 0.03; Rh 1.36 0.78 -4.35; Rh -1.36 0.78 -4.35; Rh 0.00 -1.57 -4.35; Rh -1.35 -2.34 -2.15; Rh -2.71 0.00 -2.15; Rh -1.35 2.35 -2.15; Rh 1.36 -2.34 -2.15; Rh 2.71 0.00 -2.15; Rh 1.35 2.35 -2.15"}}, {"site_under_the_outermost_atoms_Å": 4.3, "the_guest_lies": "in the site", "formation_energy_eV": {"rev-vdW-DF2": -0.07, "RPBE": -0.07, "BEEF-vdW": -0.05, "r²SCAN+rVV10": -0.09, "range": "0.04 eV, of values near zero", "signs": "agree"}, "in_rev-vdW-DF2": {"move_off_the_site_Å": 0.0, "height_over_the_clean_face's_outermost_atoms_Å": -4.34, "nearest_neighbours_Å": {"Rh": [2.7, 2.71, 2.71, 2.71, 2.71, 2.71, 2.71, 2.71, 2.71, 2.72, 2.72, 2.72]}, "bader_charge_e": -0.27, "largest_move_of_a_film_atom_Å": 0.03, "it_and_its_neighbours_Å": "Pt 0.00 0.00 -4.34; Rh -1.35 -0.78 -2.13; Rh 1.35 -0.78 -2.13; Rh 0.00 1.56 -2.13; Rh 2.71 0.00 -4.33; Rh 1.35 2.35 -4.33; Rh 1.36 -2.35 -4.33; Rh -1.35 2.35 -4.33; Rh -1.36 -2.35 -4.33; Rh -2.71 0.00 -4.33; Rh 1.35 0.78 -6.56; Rh 0.00 -1.56 -6.56; Rh -1.35 0.78 -6.56"}}], "run_times": ["a search with the learned potential PET-MAD, 4 runs (54 atoms): 38 to 65 s each on 16 vCPUs (AMD EPYC).", "rev-vdW-DF2 single point on a slab in our DFT code, 4 runs (54 atoms): 58 to 128 s each on 16 vCPUs (Intel Xeon).", "r²SCAN+rVV10 single point on a slab in our DFT code, 4 runs (54 atoms): 191 to 413 s each on 16 vCPUs (Intel Xeon)."]}